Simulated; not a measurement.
{"formula": "Ba5Ta4O15", "space_group": "P-3m1", "property": "the band gap in LAK, TASK, mTASK or HLE17, semilocal stand-ins for a hybrid", "method": {"name": "a meta-GGA made for gaps, starting from the crystal as relaxed in r²SCAN", "program": "VASP 6.6.1", "settings": {"functional": "LAK"}, "run_in": "LAK", "in_general": "Each meta-GGA is self-consistent on the ground state's structure and magnetic order, without spin–orbit coupling. Against measured gaps, our mean signed errors for s–p semiconductors and for insulators over 4.5 eV were: TASK +0.1 and −0.5 eV, mTASK +0.4 and +0.5, LAK −0.2 and −2.4, HLE17 −0.3 and −1.7, and r²SCAN −0.6 and −2.5. All were low for oxides with empty d shells, and TASK averaged −0.7 in oxides and fluorides. VASP gives the levels, and our own scripts find the band edges. Any check in GPAW calls Libxc through a wrapper of our own for LAK and HLE17, and makes some of its PAW files afresh."}, "structure": {"cell": {"a": 5.8, "c": 11.85}, "sites": [["Ba", "1a", 0, 0, 0], ["Ba", "2d", "1/3", "2/3", 0.2114], ["Ba", "2d", "1/3", "2/3", 0.5681], ["Ta", "2c", 0, 0, 0.3137], ["Ta", "2d", "1/3", "2/3", 0.8962], ["O", "3e", 0.5, 0, 0], ["O", "6i", 0.1633, 0.8367, 0.3859], ["O", "6i", 0.1689, 0.8311, 0.8093]], "relaxed_in": "r²SCAN", "starting_structure": "a measured one from the Crystallography Open Database"}, "values": {"band_gap_in_LAK_in_eV": 3.82, "excess_of_the_least_direct_gap_over_the_band_gap_in_LAK_in_eV": 0.02}, "notes_on_the_results": {"notes": ["Band gap in LAK, by VASP, on the structure that r²SCAN gave: 3.82 eV, indirect, from A to Γ. At their nearest, the two edges' k-points lie 0.27 Å⁻¹ apart. The least direct gap is 3.84 eV, at A.", "Band gap in r²SCAN itself, by our DFT code in the ground state: 3.62 eV, indirect, from A to Γ."]}, "run_times": {"this_calculation": ["VASP, LAK ground state and band-edge search (24 atoms, 36 k-points): 9.0 min on 16 vCPUs (AMD EPYC)."]}}